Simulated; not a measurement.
{"formula": "Ba3(AsO4)2", "space_group": "R-3m", "property": "spin–orbit splittings at the band edges", "method": {"name": "r²SCAN with spin–orbit coupling", "program": "dft", "known_error": "In our tests on 11 semiconductors with no atom heavier than tellurium, r²SCAN's split-off energies were typically 5% under the measured ones (in Carrier and Wei, arXiv:cond-mat/0403409), while its gaps are usually too narrow, and its spin splittings have had only one test against measurement (Sakano et al., arXiv:1205.3005)."}, "notes": ["The bands, and so the gap, were made self-consistent with spin–orbit coupling, with no atom moved.", "The crystal has an inversion, which with time reversal keeps every level twofold, so no band's spins are split.", "Coordinates of k are in the reciprocal axes of the conventional cell.", "The remaining notes are on the crystal's structure and ground state.", "The gap in r²SCAN is typically 20 to 30% too narrow, by our tests."], "values": {"r²SCAN_gap_without_the_coupling_eV": 5.17, "r²SCAN_gap_with_the_coupling_eV": 5.16, "valence_top_at": "zone-boundary point k = (0, 0, 1.5)", "conduction_bottom_at": "Γ", "valence_spin_splitting_meV": 0, "valence_spin_splitting_coefficient_α_eV_Å": 0, "conduction_spin_splitting_meV": 0, "conduction_spin_splitting_coefficient_α_eV_Å": 0}, "structure": {"cell": {"a": 5.783, "c": 21.293}, "sites": [["Ba", "3a", 0, 0, 0], ["Ba", "6c", 0, 0, 0.2061], ["As", "6c", 0, 0, 0.4071], ["O", "6c", 0, 0, 0.3279], ["O", "18h", 0.1595, 0.8405, 0.5659]], "relaxed_in": "r²SCAN", "starting_structure": "a measured one from the Crystallography Open Database"}, "ground_state": {"method": "r²SCAN", "program": "dft", "energy_above_hull_meV_per_atom": 0, "magnetic_order": "none"}, "notes_on_the_results": {"notes": ["Without the coupling, neither edge is a threefold level that lies clear of the other bands, so no split-off energy is given."]}, "run_times": {"this_property": ["r²SCAN+SOC single point with band energies (13 atoms, 4×4×4 k-mesh, with a search for the band edges): 34 s on 16 vCPUs (AMD EPYC)."]}}